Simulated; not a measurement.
{"formula": "MgZn3S4", "space_group": "P-43m", "property": "point defect", "of": {"defect": "Zn on Mg's site"}, "method": {"name": "r²SCAN supercell at one k-point, searched from several starting structures in PBEsol, corrected for its size, and set against HSE06's band edges", "program": "VASP 6.6.1, with our DFT code for the band edges and the permittivity, and pydefect 0.10.1 for the correction", "known_error": "This sort of defect wasn't checked systematically, but donors' levels deeper than 0.1 eV were 0.4 eV from measured ones on average, and anion vacancies' 0.6 eV; formation energies were 0.5 eV off for Schottky and Frenkel pairs, nearly all in halides, and a like calculation of neutral oxygen vacancies was 0.8 eV off."}, "notes": ["An electron that might trap itself beside it wasn't sought. Only the nearest neighbours are listed, so longer bonds may be left out. HSE06 often makes so wide a gap too narrow, by a few tenths of an eV or, in the widest, by over 2 eV, so levels may lie further from one edge or both than is given, and one just inside the true gap may be missed. The edges' error also passes into the formation energies of charged states, and of those with a shallow or localised carrier.", "The remaining notes are on the crystal's structure and ground state.", "The gap in r²SCAN is typically 20 to 30% too narrow, by our tests."], "caution": "Some of these results are doubtful; see the notes after them.", "structure": {"cell": {"a": 5.458}, "sites": [["Mg", "1a", 0, 0, 0], ["Zn", "3c", 0, 0.5, 0.5], ["S", "4e", 0.2562, 0.2562, 0.2562]], "relaxed_in": "r²SCAN", "starting_structure": "a calculated one from the Materials Project"}, "values": {"host_band_gap_eV": 3.57, "stable_charges": [0], "transition_levels": [], "formation_energy_with_fermi_level_at_valence_band_top_eV": {"+2": 0.34, "0": -0.11}, "formation_energy_with_fermi_level_in_mid_gap_eV": -0.11, "growth_for_these_energies": {"favours_the_defect": "most", "chemical_potentials_from_elements_at_0_K_eV": {"Zn": 0.0, "Mg": -1.39}, "in_equilibrium_with": ["the phases into which the crystal would decompose, in its place", "solid MgS from the Materials Project", "solid ZnS from the Materials Project"]}}, "ground_state": {"method": "r²SCAN", "program": "our DFT code", "energy_above_hull_meV_per_atom": 19, "magnetic_order": "none"}, "notes_on_the_results": {"notes": ["Its formation energy is below zero at every Fermi level, so either the crystal takes up this defect in bulk, or a competing phase that would limit it isn't listed.", "Charges from +2 to −2 were calculated, in a supercell of 48 atoms whose images lie 9.5 Å apart. There, at one mean-value k-point, away from Γ, VASP relaxed 18 defect structures with PBEsol, and then, with r²SCAN, the best at each charge that the defect held. A relaxation stops, often at its first step in the second functional, once it is predicted to gain under 4 meV more in the first or 8 meV in the second, and that gain is counted. One that runs out of steps may have up to 50 meV left. The size correction (after Kumagai and Oba) uses a static permittivity of 8.0.", "Aligned by the mean electrostatic potential, HSE06's valence-band top lies 0.46 eV below r²SCAN's, and its conduction-band bottom 0.17 eV above r²SCAN's, whose gap is 2.94 eV with the supercell's settings. Unless it is said below, a deep level stays put while those edges move, so its depth changes by that edge's shift.", "The defect is neutral at every Fermi level, with no level in the gap. No positive state was found to be stable in the gap (though the crossing (+2/0) lies only 0.22 eV inside the valence band).", "At a charge of 0, it has 4 S at 2.33 Å, where Mg had 4 S at 2.42 Å.", "At a charge of +2 it or the atoms near it can rearrange, but the best such structure that was found misses being stable by 0.45 eV where it comes nearest: it has 4 S at 2.22 to 2.42 Å, where Mg had 4 S at 2.42 Å, and lies 0.5 Å off the site, and 2 S atoms have moved 1.0 Å off their sites, and two S have formed a bond of 2.14 Å.", "These energies put the crystal 19 meV per atom above its competing phases of other formulas, which is within the functional's error, so it is taken as level with them, which narrows the chemical potentials' range or fixes them.", "With the Fermi level at the valence-band top, the formation energy is 4.89 eV at a charge of −1 and 8.59 eV at −2. By these runs those charges are never stable, and in a larger cell the defect may not keep them."]}, "run_times": {"this_property": ["Our DFT code, r²SCAN single point (8 atoms, 54 k-points): 6 s on 4 vCPUs (AMD EPYC).", "Our DFT code, HSE06 single point with band energies (8 atoms, 54 k-points, bands at 1 k-point): 13 s on 16 vCPUs (AMD EPYC).", "Our DFT code, r²SCAN single point with band energies (8 atoms, 108 k-points, bands at 4 k-points): 4 s on 4 vCPUs (AMD EPYC).", "Our DFT code, r²SCAN DFPT Γ-point phonons, permittivity and Born charges with their ground state (8 atoms, 5×5×5 k-mesh, further k-points of its own for the field's response): 27 s on 16 vCPUs (Intel Xeon).", "pydefect, finite-size charge corrections, 21 runs: 2 to 3 s each on 4 vCPUs (Intel Xeon), summing to 44 s.", "Its runs, timed or not, include those on the perfect crystal, and any on an element, but not those behind its hull of competing phases."]}}